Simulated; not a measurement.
{"formula": "Ta4WMo", "space_group": "P4/mmm", "property": "electric field gradients and quadrupole couplings", "method": {"name": "r²SCAN", "program": "dft", "known_error": "In our tests on 74 crystals, 83 quadrupole couplings of various elements lay typically 10% from the measured ones, and within 25% four times in five, though small ones can be far off."}, "notes": ["The gradients are for atoms at rest. Vzz is the tensor's principal value of largest size. A coupling is the size of eQVzz/h, for the isotope's tabulated quadrupole moment Q (Stone, IAEA, INDC(NDS)-0833, 2021). A site's number counts its element's sites in the structure's order.", "Spin–orbit coupling is left out, which can move the gradients at and beside Ta and W. In our tests it moved some heavy elements' by next to nothing, and Bi's in Bi₂Se₃ by over half.", "We haven't compared a gradient at W with measurement, so the known error doesn't cover it."], "caution": "Some of these results are doubtful; see the notes after them.", "structure": {"cell": {"a": 3.237, "c": 9.839}, "sites": [["Ta", "2g", 0, 0, 0.3409], ["Ta", "2h", 0.5, 0.5, 0.1604], ["W", "1a", 0, 0, 0], ["Mo", "1d", 0.5, 0.5, 0.5]], "relaxed_in": "r²SCAN", "starting_structure": "a calculated one from the Alexandria database"}, "values": {"sites": {"Ta1": {"Vzz_1e21_V_per_m2": null}, "Ta2": {"Vzz_1e21_V_per_m2": -0.3, "asymmetry": 0.0, "isotope": "181Ta", "quadrupole_coupling_size_MHz": 23.1, "highest_NQR_line_MHz": 4.96}, "W": {"Vzz_1e21_V_per_m2": 3.32, "asymmetry": 0.0}, "Mo": {"Vzz_1e21_V_per_m2": 0.58, "asymmetry": 0.0, "Vzz_axis": "along c", "isotope": "95Mo", "quadrupole_coupling_size_MHz": 0.31, "highest_NQR_line_MHz": 0.093}}}, "ground_state": {"method": "r²SCAN", "program": "dft", "energy_above_hull_meV_per_atom": 3, "magnetic_order": "none"}, "notes_on_the_results": {"notes": ["In 10²¹ V/m², Vzz comes out as +0.03 (asymmetry 0.00) at Ta1. That isn't given as a value, since it changes much with the k-points.", "By Löwdin's projections, Mo's d orbitals hold 5.44 electrons, and dxy + dx²−y² − (dxz + dyz)/2 − dz² is +0.01, with z along the axis of Vzz. These counts move charge from anions to cations, so they compare only between sites with like neighbours, and to about 0.03 electron. A positive imbalance makes Vzz more positive, but uneven p orbitals, which aren't counted, often outweigh it.", "At Ta2 and W, a coarser mesh of k-points may change the gradient by up to a quarter, or by 0.04 × 10²¹ V/m² where it is small."]}, "run_times": {"this_property": ["r²SCAN single point with electric field gradients (6 atoms, 3,888 k-points): 10 s on 16 vCPUs (AMD EPYC).", "r²SCAN single point with electric field gradients (6 atoms, 1,800 k-points): 16 s on 4 vCPUs (AMD EPYC).", "r²SCAN single point (6 atoms, 864 k-points): 14 s on 4 vCPUs (AMD EPYC).", "Together these used 4.7 vCPU-minutes."]}}